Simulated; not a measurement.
{"formula": "CsAgZnS2", "space_group": "Cmme", "property": "spin–orbit splittings at the band edges", "method": {"name": "r²SCAN with spin–orbit coupling", "program": "dft", "known_error": "In our tests on 11 semiconductors with no atom heavier than tellurium, r²SCAN's split-off energies were typically 5% under the measured ones (in Carrier and Wei, arXiv:cond-mat/0403409), while its gaps are usually too narrow, and its spin splittings have had only one test against measurement (Sakano et al., arXiv:1205.3005)."}, "notes": ["The bands, and so the gap, were made self-consistent with spin–orbit coupling, with no atom moved.", "The crystal has an inversion, which with time reversal keeps every level twofold, so no band's spins are split.", "Coordinates of k are in the reciprocal axes of the conventional cell.", "The remaining notes are on the crystal's structure and ground state.", "r²SCAN+rVV10 puts Cu's and Ag's filled d levels too high, so such a compound's gap is typically 0.6 to 1.1 eV too narrow, and can close."], "structure": {"cell": {"a": 5.942, "b": 13.575, "c": 6.358}, "sites": [["Cs", "4g", 0, 0.25, 0.2377], ["Ag", "4c", 0, 0, 0], ["Zn", "4b", 0.25, 0, 0.5], ["S", "8m", 0, 0.1007, 0.6954]], "relaxed_in": "r²SCAN+rVV10", "starting_structure": "a calculated one, made by putting other elements into a structure from the Materials Project or the Crystallography Open Database and relaxing it with the learned potential PET-OMat"}, "values": {"r²SCAN_gap_without_the_coupling_eV": 2.69, "r²SCAN_gap_with_the_coupling_eV": 2.67, "valence_top_at": "Γ", "conduction_bottom_at": "zone-boundary point k = (0, 1, 0)", "valence_spin_splitting_meV": 0, "valence_spin_splitting_coefficient_α_eV_Å": 0, "conduction_spin_splitting_meV": 0, "conduction_spin_splitting_coefficient_α_eV_Å": 0}, "measured": ["Measured: band gap 2.12 eV (UV-vis diffuse reflectance)."], "ground_state": {"method": "r²SCAN+rVV10", "program": "dft", "energy_above_hull_meV_per_atom": 0, "magnetic_order": "none"}, "notes_on_the_results": {"notes": ["Without the coupling, neither edge is a threefold level that lies clear of the other bands, so no split-off energy is given."]}, "run_times": {"this_property": ["r²SCAN single point, 2 runs (10 atoms): 8 s (36 k-points) and 14 s (160 k-points) on 4 vCPUs (Intel Xeon).", "r²SCAN single point with band energies, 2 runs (10 atoms, 36 k-points): 7 s (bands at 8 k-points) and 19 s (bands at 63 k-points) on 4 vCPUs (Intel Xeon).", "r²SCAN+SOC single point with band energies (10 atoms, 36 k-points, with a search for the band edges over many further k-points): 11 s on 16 vCPUs (AMD EPYC).", "Together these used 6.1 vCPU-minutes."]}}